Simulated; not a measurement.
{"material": "P4₁32 Nb₃Al₂C(100) on P4/nmm HfSiS(001)", "family": "joints between two conductors", "design": {"substrate": "HfSiS", "film": "Nb3Al2C", "fit": 1}, "method": "One abrupt interface between two stoichiometric slabs in vacuum, at 0 K, with the film strained to the substrate. Indices are on the axes of each space group's standard setting. Each crystal was relaxed beforehand in r²SCAN+rVV10 in VASP. The learned potential PET-MAD ranked its faces and endings, and with D3 chose the arrangement, and but for magnetic metals and some other magnets set the film's thinning and inner displacements and each slab's far face, which DFT holds as they are. r²SCAN+rVV10 in our DFT code (PAW, 480 eV, dipole correction) relaxed up to 6 Å on each side of the interface, and the same atoms of each slab alone, for up to three pairs of endings. The values are those of the pair with the highest work of separation less the cost of its two cuts, which is the potential's less what the bare slabs gain in DFT.", "check_against_measurements": {"summary": "The works were compared with published values for 30 pairs. The 6 pairs of solid elements, whose values rest on estimated surface energies, were 0.27 J/m² off (root mean square), but the 24 of a metal on a carbide, nitride or boride, mostly measured as liquid drops and then raised by 28% (the median by which the solid metals' calculated surface energies exceed their liquids' measured surface tensions), were 1.3 J/m² too high on average, and their differences hardly beat predicting none (1.15 against 1.26 J/m²). The work functions of 41 faces, nearly all of elements, were 0.31 eV off, and 0.11 eV too low on average. Works between other compounds, and the distance, are unchecked. About a fifth of the library was added after this comparison: most of its magnets, ordered alloys and semimetals, every crystal of over 24 atoms, and those with Pr, Nd or a noble gas.", "properties": {"work of separation": {"bar": "missed, with an error in a change of 1.18 J/m², against a bar of 0.45 and 1.44 for predicting no change", "least_change_taken_as_resolved": "1.45 J/m²"}, "contact potential": {"bar": "missed, with an error in a change of 0.41 eV, against a bar of 0.30 and 0.82 for predicting no change", "least_change_taken_as_resolved": "0.45 eV"}}}, "warnings": ["Nothing tests how far the two crystals would react in time, or whether this interface could be grown. Other faces, endings or oxygen contents can give very different values."], "caution": "Some of these results are doubtful; see the notes after them.", "substrate": {"formula": "HfSiS", "space_group": "P4/nmm", "lattice_lengths_A": [3.515, 3.515, 7.999], "face": "(001)", "cells_in_the_ending": 1, "outer_planes_before_relaxing": "S, Hf at 0.9 Å", "on_the_relaxed_bare_face": "each element's outermost atom lies at a depth of 0.0 Å for S, 1.0 Å for Hf and 3.1 Å for Si", "bare_work_function_eV": 4.72}, "film": {"formula": "Nb3Al2C", "space_group": "P4_132", "lattice_lengths_A": [7.081, 7.081, 7.081], "face": "(100)", "cells_in_the_ending": 1, "outer_planes_before_relaxing": "NbC, NbAl at 0.5 Å, NbAl at 1.3 Å, NbC at 1.8 Å", "on_the_relaxed_bare_face": "each element's outermost atom lies at a depth of 0.0 Å for Nb, 0.2 Å for Al and 0.6 Å for C", "note": "The lattice lengths are the unstrained crystal's, and the bare levels the strained film's.", "bare_work_function_eV": 3.86}, "fit": "1 cell of Nb₃Al₂C(100) on 4 of HfSiS(001), with [001] along [100], in 49.4 Å² and 90 atoms; the film is strained by −0.7% and −0.7% in the plane and +0.6% along its normal", "values": {"work_of_separation_J_per_m2": 1.7, "shortest_distance_across_A": 2.47, "contact_potential_eV": -0.86}, "standard_errors": {"work_of_separation_J_per_m2": 0.05, "contact_potential_eV": 0.04, "shortest_distance_across_A": 0.06}, "definitions": {"work_of_separation_J_per_m2": "The energy to part the interface into two relaxed slabs, with the film still strained.", "shortest_distance_across_A": "The shortest distance between an atom of the substrate and one of the film.", "contact_potential_eV": "The film's work function less the substrate's, on the bare faces that join.", "standard_errors": "Rough allowances for tied endings, a field in a slab, charge in r²SCAN's bands or a semimetal's gap on the k-mesh. They aren't statistical, and leave out the method's own error."}, "search": ["the learned potential PET-MAD, with D3's dispersion, relaxed 30 placings of 3 pairs of endings, and has a work of separation of 1.88 J/m² for this one", "HfSiS ends, before relaxing and in one cell of its face, in S, Hf at 0.9 Å", "Nb₃Al₂C ends, before relaxing and in one cell of its face, in NbC, NbAl at 0.5 Å, NbAl at 1.3 Å, NbC at 1.8 Å", "Nb₃Al₂C is chiral, and the search may have laid it in either hand"], "other_endings": ["in the same DFT with Nb₃Al₂C ending in NbAl, NbC at 0.6 Å, NbAl at 1.0 Å, NbAl at 1.9 Å, which ranks 0.09 J/m² behind: contact potential −0.77 eV and work of separation 1.60 J/m², with a bare work function of 3.95 eV for Nb₃Al₂C and Al–S nearest across (its joined cell's furthest atom, of Nb, moved 0.26 Å)", "in the same DFT with Nb₃Al₂C ending in NbAl, NbAl at 0.9 Å, NbC at 1.4 Å, NbAl at 1.9 Å, which ranks 0.31 J/m² behind: contact potential −0.59 eV and work of separation 1.39 J/m², with a bare work function of 4.13 eV for Nb₃Al₂C and Al–S nearest across (its joined cell's furthest atom, of Al, moved 0.32 Å)", "another pair of endings ties with the first, in this ranking or in the potential's alone, so its values could have come first"], "bonding": "shortest distance across 2.47 Å (Nb–S, the film's atom first); contacts within 1.17 times their covalent radii and 0.7 Å of both atoms' shortest: Nb–S 10.1 per nm² at 2.47–2.74 Å, Al–S 2.0 per nm² at 2.51 Å", "structure": {"cell_A": [[7.03, 0.0, 0.0], [0.0, 7.03, 0.0], [0.0, 0.0, 40.96]], "symbols": "S Hf Si Si Hf S S Hf Si Si Hf S S Hf Si Si Hf S S Hf Si Si Hf S S Hf Si Si Hf S S Hf Si Si Hf S S Hf Si Si Hf S S Hf Si Si Hf S Al Nb Nb Al Nb C Al Nb Nb Al Nb C Al Nb Nb Al Nb C Al Nb Nb Al Nb C Al Nb Nb Al Nb C Al Nb Nb Al Nb C Al Nb Nb Al Nb C", "substrate_atoms": 48, "positions_from_the_learned_potential_A": [[1.76, 0.0, 6.68], [0.0, 1.76, 7.66], [7.03, 0.0, 9.77], [1.76, 1.76, 9.77], [1.76, 0.0, 11.89], [0.0, 1.76, 12.78], [1.76, 0.0, 14.72], [0.0, 1.76, 15.6], [7.03, 7.03, 17.73], [1.75, 1.76, 17.74], [1.79, 7.01, 19.83], [7.03, 1.68, 20.82], [1.76, 3.52, 6.68], [0.0, 5.27, 7.66], [7.03, 3.52, 9.77], [1.76, 5.27, 9.77], [1.76, 3.51, 11.89], [0.0, 5.27, 12.78], [1.76, 3.51, 14.72], [0.0, 5.27, 15.6], [7.02, 3.51, 17.74], [1.76, 5.27, 17.72], [1.78, 3.53, 19.83], [0.03, 5.27, 20.71], [5.27, 0.0, 6.68], [3.51, 1.76, 7.66], [3.51, 0.0, 9.77], [5.27, 1.76, 9.77], [5.27, 0.0, 11.89], [3.51, 1.76, 12.78], [5.27, 0.0, 14.72], [3.51, 1.76, 15.6], [3.52, 7.03, 17.72], [5.27, 1.76, 17.74], [5.24, 7.02, 19.86], [3.46, 1.8, 20.77], [5.27, 3.52, 6.68], [3.51, 5.27, 7.66], [3.51, 3.52, 9.77], [5.27, 5.27, 9.77], [5.27, 3.51, 11.89], [3.51, 5.27, 12.78], [5.27, 3.51, 14.72], [3.51, 5.27, 15.6], [3.51, 3.52, 17.73], [5.27, 5.27, 17.73], [5.25, 3.51, 19.86], [3.55, 5.3, 20.89], [6.99, 0.92, 34.28], [5.82, 3.37, 34.06], [2.21, 2.84, 33.52], [3.8, 5.35, 33.46], [4.57, 1.08, 32.84], [0.54, 4.02, 33.08], [1.89, 0.11, 32.68], [6.42, 5.75, 32.42], [6.99, 2.26, 31.73], [4.41, 3.62, 31.64], [1.71, 4.56, 31.24], [5.79, 0.49, 31.21], [2.65, 1.86, 30.84], [4.03, 6.32, 30.65], [0.51, 6.95, 30.01], [6.17, 4.39, 29.84], [5.22, 1.68, 29.43], [2.27, 5.75, 29.45], [0.91, 2.63, 29.04], [3.47, 4.01, 28.87], [2.84, 0.48, 28.23], [5.4, 6.15, 28.06], [1.09, 5.22, 27.65], [4.03, 2.24, 27.66], [0.13, 0.87, 27.28], [5.79, 3.44, 27.1], [2.26, 2.8, 26.46], [3.65, 5.38, 26.27], [4.59, 1.06, 25.88], [0.5, 4.02, 25.91], [1.89, 0.12, 25.48], [6.33, 5.78, 25.33], [6.98, 2.27, 24.74], [4.34, 3.63, 24.51], [1.69, 4.64, 24.23], [5.8, 0.49, 24.13], [2.54, 1.81, 23.62], [4.11, 6.29, 23.39], [0.19, 6.81, 22.71], [6.27, 4.22, 22.84], [5.12, 1.79, 22.59], [2.11, 6.7, 23.28]], "relaxed_positions_A": [[1.76, 0.0, 6.68], [0.0, 1.76, 7.66], [7.03, 0.0, 9.77], [1.76, 1.76, 9.77], [1.76, 0.0, 11.89], [0.0, 1.76, 12.78], [1.76, 0.0, 14.72], [0.0, 1.76, 15.6], [7.03, 7.03, 17.76], [1.75, 1.75, 17.76], [1.77, 7.01, 19.86], [7.02, 1.69, 20.9], [1.76, 3.52, 6.68], [0.0, 5.27, 7.66], [7.03, 3.52, 9.77], [1.76, 5.27, 9.77], [1.76, 3.51, 11.89], [0.0, 5.27, 12.78], [1.76, 3.51, 14.72], [0.0, 5.27, 15.6], [7.03, 3.51, 17.77], [1.76, 5.27, 17.75], [1.79, 3.53, 19.86], [0.03, 5.26, 20.8], [5.27, 0.0, 6.68], [3.51, 1.76, 7.66], [3.51, 0.0, 9.77], [5.27, 1.76, 9.77], [5.27, 0.0, 11.89], [3.51, 1.76, 12.78], [5.27, 0.0, 14.72], [3.51, 1.76, 15.6], [3.52, 7.03, 17.74], [5.28, 1.75, 17.76], [5.24, 7.01, 19.9], [3.49, 1.78, 20.78], [5.27, 3.52, 6.68], [3.51, 5.27, 7.66], [3.51, 3.52, 9.77], [5.27, 5.27, 9.77], [5.27, 3.51, 11.89], [3.51, 5.27, 12.78], [5.27, 3.51, 14.72], [3.51, 5.27, 15.6], [3.52, 3.52, 17.75], [5.27, 5.27, 17.75], [5.26, 3.52, 19.89], [3.54, 5.29, 20.94], [6.96, 0.91, 34.4], [5.79, 3.37, 34.17], [2.17, 2.84, 33.64], [3.77, 5.34, 33.58], [4.54, 1.08, 32.96], [0.51, 4.02, 33.2], [1.86, 0.11, 32.8], [6.38, 5.74, 32.54], [6.96, 2.26, 31.85], [4.38, 3.61, 31.75], [1.68, 4.55, 31.36], [5.76, 0.49, 31.33], [2.62, 1.85, 30.95], [3.99, 6.32, 30.77], [0.48, 6.95, 30.12], [6.13, 4.39, 29.96], [5.19, 1.68, 29.55], [2.24, 5.75, 29.57], [0.88, 2.63, 29.16], [3.44, 4.0, 28.99], [2.81, 0.48, 28.35], [5.37, 6.14, 28.18], [1.08, 5.2, 27.75], [4.0, 2.26, 27.77], [0.1, 0.87, 27.39], [5.76, 3.46, 27.2], [2.24, 2.78, 26.56], [3.63, 5.39, 26.39], [4.57, 1.07, 26.01], [0.47, 4.0, 26.0], [1.85, 0.12, 25.61], [6.3, 5.79, 25.43], [6.93, 2.26, 24.84], [4.3, 3.64, 24.63], [1.65, 4.68, 24.36], [5.74, 0.5, 24.21], [2.52, 1.8, 23.76], [4.11, 6.31, 23.42], [0.18, 6.85, 22.83], [6.27, 4.24, 22.95], [5.07, 1.82, 22.68], [2.11, 6.7, 23.34]], "largest_force_eV_per_A": 0.072}, "notes_on_the_results": {"warnings": ["HfSiS has few states at its Fermi level, which its faces, strain or doping can therefore move, and it's calculated without spin–orbit coupling.", "The joined cell has rearranged, moving an atom of C in Nb₃Al₂C by 1.3 Å, and another search could end elsewhere.", "Alone, the slab of Nb₃Al₂C has rearranged, moving an atom of C by 1.2 Å, much as in the joined cell. Its bare levels are that slab's, and the work is measured against it."]}, "run_times": ["structure search with the learned potential PET-MAD and D3 (90 atoms): 168 s on 16 vCPUs (AMD EPYC).", "r²SCAN+rVV10 relaxation of a slab in our DFT code, 7 runs (42 to 90 atoms): 27 to 388 s each on 16 vCPUs (AMD EPYC, Intel Xeon).", "r²SCAN+rVV10 single point of a slab in our DFT code, 3 runs (90 atoms): 181 to 263 s each on 60 vCPUs (AMD EPYC, Intel Xeon).", "r²SCAN+rVV10 single point of a slab in our DFT code, 4 runs (42 to 48 atoms): 50 to 74 s each on 16 vCPUs (AMD EPYC)."]}